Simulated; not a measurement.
{"formula": "YMgCu4", "space_group": "F-43m", "property": "electron–phonon coupling and superconductivity", "method": {"name": "Harmonic phonons and their coupling to the electrons by linear response in r²SCAN, without spin–orbit coupling, and then the isotropic Eliashberg equations, with an assumed μ* of 0.13, the conventional value (arXiv:cond-mat/9604124), which we take at the phonons' root mean square energy", "program": "dft", "known_error": "In our tests on 39 superconductors it gave 0.3 to 5.5 times the measured transition temperature, and typically 1.3 times, on 20 its λ was typically 1.5 times the value inferred from experiment, and a few metals that hardly superconduct, or don't, got transitions of up to 12 K."}, "notes": ["The mesh of phonons stands for a supercell 12 Å wide. The electrons' smearing of 0.4 eV, with which the phonons were calculated, can hide a weak charge-density wave. For the sums over the Fermi surface, the phonons and their coupling were interpolated onto a much denser mesh.", "A transition temperature of zero means that none was found down to 0.1 K."], "values": {"electron_phonon_coupling_lambda": 0.25, "lambda_by_the_element_that_moves": {"Y": 0.05, "Mg": 0.02, "Cu": 0.17}, "three_lowest_branches_share_of_lambda_percent": 29, "most_strongly_coupled_share_of_the_zone_that_gives_half_of_lambda_percent": 46, "superconducting_temperature_K": 0.0, "superconducting_temperature_at_other_mu_star_K": {"0.10": 0, "0.16": 0}, "superconducting_temperature_anisotropic_K": 0.0, "sommerfeld_coefficient_with_phonon_enhancement_mJ_per_K2_per_mol_of_formula_units": 6.9, "states_of_both_spins_at_fermi_level_per_eV_per_atom": 0.39, "plasma_energy_eV": 4.7, "root_mean_square_fermi_speed_1e6_m_per_s": 0.57, "coupling_weighted_logarithmic_mean_phonon_energy_meV": 16, "coupling_weighted_root_mean_square_phonon_energy_meV": 18, "lambda_times_mean_square_phonon_energy_meV2": 81, "phonon_energy_below_which_half_of_lambda_lies_meV": 16, "highest_phonon_energy_meV": 32}, "structure": {"cell": {"a": 7.169}, "sites": [["Y", "4a", 0, 0, 0], ["Mg", "4c", 0.25, 0.25, 0.25], ["Cu", "16e", 0.6236, 0.6236, 0.6236]], "relaxed_in": "r²SCAN", "starting_structure": "a calculated one from the Materials Project"}, "ground_state": {"method": "r²SCAN", "program": "dft", "energy_above_hull_meV_per_atom": 0, "magnetic_order": "none"}, "notes_on_the_results": {"notes": ["With an eighth of the points on the mesh for the Fermi surface, λ comes out within 1%. The full mesh's density of states is within 3% of the converged one. The phonons' own mesh wasn't refined. At q = (0.5, 0.5, 0.5) in the reciprocal axes of the cell that is given, where a distortion would double the primitive cell, the phonons are merely interpolated, so an instability there could be missed."]}, "run_times": {"this_property": ["r²SCAN single point, 2 runs (6 atoms): 5 s (5×5×5 k-mesh) and 11 s (1,024 k-points) on 4 vCPUs (Intel Xeon).", "r²SCAN relaxation (6 atoms, 432 k-points, 2 steps): 9 s on 4 vCPUs (Intel Xeon).", "r²SCAN DFPT electron–phonon coupling with its ground state, Boltzmann resistivity and Eliashberg equations (6 atoms, 432 k-points, 16-point q-mesh, 8,192-point fine k- and q-mesh): 22 min on 16 vCPUs (Intel Xeon).", "Together these used 5.9 vCPU-hours."]}}